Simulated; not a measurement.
{"material": "amorphous SiO₂/largely crystalline HfO₂ with an oxide layer of 50% In and 50% Nb, at 10.9×10¹⁴ cations/cm²", "family": "thinner and thicker dipole layers between amorphous silica and largely crystalline hafnia", "design": {"dopant": "Nb", "codopant": "In", "share": 50, "cations": 12}, "added_cations_1e14_per_cm2": {"In": 5.44, "Nb": 5.44}, "method": "Learned potentials made this structure. NEP89 quenched the two films, and PET-MAD relaxed them, and then, with every mass set to 25 u, melted the middle of the stack at 5000 K, held it at 3200 K for 4.5 ps, cooled it to 1400 K in 9 ps and then to 100 K, and relaxed it. r²SCAN at 500 eV (PAW, Γ point, dipole correction) then relaxed it for up to 12 steps, towards 0.12 eV/Å. Atoms tagged 0 stayed where the potentials put them, and those tagged 2 moved as one body. The undoped stacks' and crystalline oxides' values were calculated beforehand in the DFT code, with the same PAW files. A threshold shift is the vacuum step of a blank, which is the same stack with a layer of HfO₂, less this stack's. The blank's layer has as many cations as this one. What HSE06 adds to the blank is taken from a blank with eight. No cell was tested for whether bonds still join the silica to the hafnia.", "check_against_measurements": "At this dose the method failed its check. With La, Al and Y, mean shifts from the blank were 0.37 V off, where predicting no shift gives 0.29, though the three came out in the measured order. From the stack with no layer, which wasn't the check's zero, they were 0.20 V off. The measured values were interpolated or scaled from other doses, and the other elements and quantities are unchecked at this one. No measured shift was compared for In. No measured shift was compared for Nb.", "limits": "There is no silicon channel, gate metal or fixed charge, and the layer was put at the interface by hand. The potentials have no explicit long-range electrostatics. PET-MAD's energies favour large dipoles more than r²SCAN's do, so it probably exaggerates differences between layers. The slab's free faces can set its gap. The melt's height is fixed by an assumed volume for each oxide, which the added thickness mostly repeats.", "note": "This is one small glass. Its step scatters from glass to glass by 0.6 to 1.2 V, depending on the layer, so only the mean of many is a prediction. A state's shares are as the DFT code divides it among the atoms, and another division would give other shares.", "zero_of_the_shifts": "The blank only adds HfO₂ to HfO₂, which should shift nothing, yet its vacuum step lies 0.41 ± 0.05 V from that of the stack with no layer, for an unknown cause. So the zero of these shifts is unsure by about that much, and those from the blank were mostly more negative than the measured ones. This layer's mean shift is negative from the blank and positive from the stack with no layer, so the calculation doesn't show which way it moves a threshold.", "threshold_shift_of_all_cells_V": {"mean": -0.185, "standard_error": 0.071, "cells": 127, "mean_from_the_stack_with_no_layer": 0.226}, "r2SCAN": {"vacuum_step_hafnia_less_silica_eV": -2.143, "slab_gap_eV": 2.707, "highest_filled_state_shares": {"O": 0.95, "Si": 0.04, "Hf": 0.0, "Nb": 0.0, "In": 0.0}, "lowest_empty_state_shares": {"O": 0.35, "Si": 0.0, "Hf": 0.03, "Nb": 0.47, "In": 0.15}, "threshold_shift_V": 0.35, "largest_force_left_eV_per_angstrom": 0.108, "dopants": {"In": {"effective_coordination_number": 4.77, "oxygen_bond_angstrom": 2.117, "share_of_its_oxygens_on_Si": 0.26, "share_of_its_oxygens_on_Hf": 0.3}, "Nb": {"effective_coordination_number": 4.59, "oxygen_bond_angstrom": 1.908, "share_of_its_oxygens_on_Si": 0.15, "share_of_its_oxygens_on_Hf": 0.31}}, "Si_O_Si_bridges": 44, "oxygens_on_one_Si": 8, "O_O_bonds": 0}, "structure_from_the_learned_potentials": {"cell_angstrom": [10.5, 10.5, 31.0], "elements": "O O O O O O Si Si Si O O O Si O Si Si Si Si O O O O O Si O O O Si O O Si O O O Si O O O Si O O Si O O O O O Si Si O Si O O O O O Si O O Si O Si O Si Si Si O O Si O O O O Hf Hf O Hf Hf O O Hf O O O Hf O O O O O O O Hf O Hf O O O O O Hf Hf O O O Hf Hf Hf O Hf O Hf O O O Hf O Hf O O O O O Hf O O O O O Hf O O Hf O Hf O O O Hf O O Hf Hf O O Nb O O O In O O O O O O O O Nb Nb O Nb In O Nb O O In Nb O O In In In O O O O O O", "tags": "110011000000110100011000011101011011011011000001000010111000010101010111122221121222212121222121212221222112111121121212212111122212111111112212111111111111111111111111111111111111", "positions_angstrom": [[10.105, 5.434, 12.643], [3.132, 4.52, 9.994], [2.245, 6.961, 6.051], [9.739, 0.756, 5.265], [9.501, 0.675, 11.319], [5.805, 10.081, 10.827], [4.377, 3.445, 6.833], [8.325, 4.834, 6.613], [2.793, 5.748, 6.98], [3.972, 4.904, 6.2], [1.731, 2.239, 8.903], [9.006, 8.667, 5.592], [4.269, 0.076, 11.359], [5.156, 7.772, 12.757], [6.05, 4.673, 8.841], [8.825, 1.929, 12.067], [5.438, 9.182, 6.669], [8.047, 7.608, 6.39], [8.058, 1.578, 7.036], [2.471, 2.556, 11.486], [3.316, 6.858, 11.068], [2.16, 9.079, 7.802], [0.265, 2.458, 6.841], [9.608, 6.411, 8.624], [4.755, 3.789, 8.393], [6.927, 3.914, 9.975], [0.357, 9.255, 12.606], [9.939, 9.597, 11.289], [3.973, 8.956, 5.994], [9.288, 3.317, 11.407], [6.451, 1.424, 6.913], [7.211, 2.092, 11.933], [5.01, 3.46, 11.647], [10.213, 9.863, 7.472], [9.968, 4.789, 11.188], [0.76, 4.307, 10.363], [1.187, 9.284, 5.394], [5.401, 5.951, 9.618], [3.835, 2.66, 12.364], [9.506, 5.06, 7.726], [9.337, 5.912, 10.147], [1.272, 8.913, 13.895], [5.422, 9.258, 8.312], [1.712, 4.614, 7.452], [3.032, 2.526, 6.719], [6.487, 8.022, 6.263], [5.645, 2.652, 6.201], [3.767, 5.981, 9.784], [9.346, 2.083, 6.175], [3.34, 6.514, 8.292], [2.411, 8.58, 6.266], [6.914, 4.845, 7.46], [4.293, 1.11, 12.576], [8.411, 7.38, 7.998], [0.371, 9.401, 9.955], [8.601, 8.708, 11.322], [2.024, 3.358, 10.154], [0.404, 7.352, 8.395], [8.251, 6.157, 5.676], [1.647, 2.975, 7.474], [6.047, 0.08, 6.11], [3.637, 7.904, 12.282], [5.942, 1.275, 8.446], [6.63, 3.599, 11.563], [10.173, 9.781, 5.851], [5.339, 0.046, 9.271], [8.738, 3.546, 5.692], [3.92, 0.621, 9.855], [0.667, 8.96, 8.416], [7.113, 4.741, 12.57], [3.308, 9.361, 11.642], [3.386, 8.862, 19.859], [5.888, 3.748, 18.208], [2.031, 4.316, 24.203], [9.028, 4.31, 24.209], [0.279, 0.175, 23.911], [0.284, 6.9, 25.304], [10.496, 2.622, 18.119], [2.009, 6.77, 21.756], [7.282, 5.426, 23.924], [8.97, 5.119, 20.285], [7.282, 0.176, 23.918], [5.534, 5.756, 25.735], [0.264, 2.897, 23.72], [3.78, 1.647, 25.304], [5.394, 1.567, 21.391], [2.029, 0.507, 25.721], [9.295, 10.024, 15.32], [5.528, 2.944, 25.688], [1.995, 4.042, 22.022], [2.039, 8.2, 25.667], [3.798, 8.149, 23.716], [0.276, 1.648, 25.303], [0.755, 1.052, 16.962], [3.789, 6.902, 25.304], [7.373, 4.35, 15.684], [9.035, 8.197, 25.681], [1.168, 3.816, 17.141], [2.035, 5.76, 25.727], [2.023, 2.947, 25.67], [5.535, 9.562, 24.2], [7.266, 2.262, 21.528], [9.031, 0.502, 25.729], [3.784, 0.176, 23.909], [5.539, 8.198, 25.679], [7.213, 7.976, 21.61], [5.571, 5.125, 20.31], [5.534, 4.311, 24.212], [7.143, 8.954, 16.422], [3.818, 2.67, 21.7], [0.212, 1.208, 19.781], [9.078, 10.462, 20.402], [5.526, 0.502, 25.727], [3.465, 2.338, 16.446], [0.183, 6.283, 20.1], [7.278, 1.648, 25.311], [7.645, 9.004, 19.896], [9.03, 9.561, 24.202], [3.712, 3.767, 19.929], [9.037, 5.754, 25.733], [3.788, 2.898, 23.723], [9.312, 4.034, 21.982], [3.786, 5.424, 23.919], [0.176, 7.757, 21.597], [2.508, 8.763, 17.264], [5.636, 6.694, 21.627], [8.83, 3.936, 18.356], [9.022, 2.945, 25.687], [7.276, 2.895, 23.726], [2.033, 9.566, 24.196], [2.13, 1.478, 21.534], [0.281, 5.423, 23.918], [3.857, 7.897, 21.651], [9.158, 1.374, 21.925], [0.312, 2.601, 21.608], [2.159, 9.335, 22.044], [3.067, 0.868, 18.776], [6.601, 1.603, 16.505], [1.97, 5.307, 20.316], [5.229, 4.165, 22.075], [0.278, 8.147, 23.718], [7.287, 6.902, 25.31], [1.966, 10.413, 20.255], [7.288, 8.146, 23.721], [0.446, 3.775, 19.902], [10.211, 1.157, 15.196], [3.553, 3.32, 13.8], [9.548, 5.997, 15.638], [9.165, 2.226, 16.51], [4.272, 2.475, 18.332], [7.992, 7.477, 14.16], [1.479, 10.372, 14.683], [2.546, 7.962, 13.517], [4.523, 10.206, 15.85], [9.149, 7.742, 17.439], [5.503, 9.159, 22.077], [7.257, 6.236, 19.596], [9.005, 9.246, 22.082], [6.294, 10.415, 15.595], [9.106, 8.053, 15.599], [7.231, 3.954, 20.556], [7.435, 3.275, 17.075], [2.637, 0.222, 16.542], [9.235, 1.744, 13.658], [2.449, 3.508, 15.31], [8.855, 6.709, 21.693], [6.685, 10.208, 13.848], [6.978, 8.6, 12.493], [3.412, 7.627, 18.347], [0.465, 8.024, 15.03], [0.965, 2.628, 14.67], [8.493, 5.34, 13.92], [0.825, 5.899, 16.577], [7.201, 7.832, 18.218], [2.432, 5.329, 15.401], [5.158, 7.412, 17.861], [3.804, 6.339, 20.055], [0.303, 9.18, 20.138], [7.756, 1.314, 19.82], [2.099, 6.19, 18.232]]}, "structure_after_r2SCAN": {"cell_angstrom": [10.5, 10.5, 31.0], "elements": "O O O O O O Si Si Si O O O Si O Si Si Si Si O O O O O Si O O O Si O O Si O O O Si O O O Si O O Si O O O O O Si Si O Si O O O O O Si O O Si O Si O Si Si Si O O Si O O O O Hf Hf O Hf Hf O O Hf O O O Hf O O O O O O O Hf O Hf O O O O O Hf Hf O O O Hf Hf Hf O Hf O Hf O O O Hf O Hf O O O O O Hf O O O O O Hf O O Hf O Hf O O O Hf O O Hf Hf O O Nb O O O In O O O O O O O O Nb Nb O Nb In O Nb O O In Nb O O In In In O O O O O O", "tags": "110011000000110100011000011101011011011011000001000010111000010101010111122221121222212121222121212221222112111121121212212111122212111111112212111111111111111111111111111111111111", "positions_angstrom": [[10.034, 5.358, 12.628], [3.113, 4.5, 9.983], [2.245, 6.961, 6.051], [9.739, 0.756, 5.265], [9.532, 0.654, 11.297], [5.721, 10.057, 10.81], [4.377, 3.445, 6.833], [8.325, 4.834, 6.613], [2.793, 5.748, 6.98], [3.972, 4.904, 6.2], [1.731, 2.239, 8.903], [9.006, 8.667, 5.592], [4.163, 0.026, 11.302], [5.098, 7.836, 12.73], [6.05, 4.673, 8.841], [8.784, 1.908, 11.961], [5.438, 9.182, 6.669], [8.047, 7.608, 6.39], [8.058, 1.578, 7.036], [2.404, 2.536, 11.478], [3.294, 6.814, 11.046], [2.16, 9.079, 7.802], [0.265, 2.458, 6.841], [9.608, 6.411, 8.624], [4.755, 3.789, 8.393], [6.947, 3.875, 9.913], [0.242, 9.093, 12.531], [9.89, 9.562, 11.216], [3.973, 8.956, 5.994], [9.229, 3.297, 11.302], [6.451, 1.424, 6.913], [7.176, 1.996, 11.781], [4.963, 3.294, 11.47], [10.213, 9.863, 7.472], [9.934, 4.765, 11.148], [0.738, 4.304, 10.343], [1.187, 9.284, 5.394], [5.396, 5.929, 9.641], [3.801, 2.592, 12.296], [9.506, 5.06, 7.726], [9.323, 5.922, 10.144], [1.186, 8.772, 13.795], [5.422, 9.258, 8.312], [1.712, 4.614, 7.452], [3.032, 2.526, 6.719], [6.487, 8.022, 6.263], [5.645, 2.652, 6.201], [3.758, 5.951, 9.767], [9.346, 2.083, 6.175], [3.34, 6.514, 8.292], [2.411, 8.58, 6.266], [6.914, 4.845, 7.46], [4.19, 1.03, 12.547], [8.411, 7.38, 7.998], [0.384, 9.408, 9.941], [8.515, 8.74, 11.162], [1.999, 3.351, 10.142], [0.404, 7.352, 8.395], [8.251, 6.157, 5.676], [1.647, 2.975, 7.474], [6.047, 0.08, 6.11], [3.585, 7.877, 12.234], [5.942, 1.275, 8.446], [6.571, 3.494, 11.455], [10.173, 9.781, 5.851], [5.307, 0.053, 9.248], [8.738, 3.546, 5.692], [3.867, 0.603, 9.803], [0.667, 8.96, 8.416], [6.954, 4.629, 12.502], [3.198, 9.311, 11.567], [3.399, 8.603, 19.508], [5.874, 3.745, 17.998], [2.026, 3.989, 23.807], [9.023, 3.982, 23.813], [0.274, -0.153, 23.515], [0.279, 6.572, 24.908], [10.383, 2.477, 17.844], [2.034, 6.476, 21.38], [7.277, 5.098, 23.528], [8.979, 4.938, 19.994], [7.277, -0.152, 23.522], [5.528, 5.428, 25.339], [0.258, 2.569, 23.324], [3.775, 1.319, 24.908], [5.44, 1.382, 20.771], [2.024, 0.179, 25.325], [9.28, 9.906, 14.997], [5.522, 2.617, 25.292], [1.998, 3.742, 21.634], [2.034, 7.872, 25.271], [3.793, 7.821, 23.319], [0.27, 1.32, 24.907], [0.673, 0.949, 16.724], [3.784, 6.574, 24.907], [7.277, 4.152, 15.433], [9.029, 7.869, 25.285], [0.95, 3.72, 16.812], [2.03, 5.432, 25.331], [2.017, 2.619, 25.274], [5.529, 9.234, 23.803], [7.311, 2.063, 21.095], [9.025, 0.174, 25.333], [3.778, -0.152, 23.513], [5.534, 7.87, 25.283], [7.212, 7.688, 21.206], [5.549, 4.876, 19.936], [5.528, 3.983, 23.816], [7.065, 8.925, 16.176], [3.821, 2.397, 21.271], [0.256, 0.994, 19.449], [9.091, 10.225, 20.003], [5.52, 0.174, 25.33], [3.334, 2.256, 16.302], [0.192, 6.076, 19.733], [7.273, 1.32, 24.915], [7.545, 8.899, 19.572], [9.024, 9.233, 23.806], [3.673, 3.504, 19.538], [9.032, 5.427, 25.337], [3.783, 2.57, 23.326], [9.293, 3.721, 21.624], [3.781, 5.096, 23.523], [0.224, 7.54, 21.204], [2.445, 8.615, 16.984], [5.614, 6.415, 21.325], [8.776, 3.898, 18.046], [9.016, 2.617, 25.29], [7.271, 2.567, 23.33], [2.027, 9.238, 23.799], [2.152, 1.178, 21.195], [0.275, 5.095, 23.522], [3.882, 7.596, 21.266], [9.137, 1.077, 21.554], [0.325, 2.314, 21.235], [2.083, 9.019, 21.65], [3.138, 0.606, 18.467], [6.27, 1.5, 16.578], [1.977, 5.061, 19.928], [5.211, 3.869, 21.691], [0.273, 7.82, 23.322], [7.281, 6.574, 24.914], [1.981, 10.16, 19.877], [7.283, 7.818, 23.324], [0.399, 3.568, 19.583], [10.18, 1.047, 14.951], [3.616, 3.296, 13.722], [9.334, 5.952, 15.517], [8.994, 1.996, 16.304], [4.495, 2.141, 18.018], [7.874, 7.443, 13.966], [1.406, 10.255, 14.511], [2.489, 7.87, 13.454], [4.414, 10.069, 15.538], [9.056, 7.763, 17.249], [5.496, 8.886, 21.688], [7.233, 6.156, 19.364], [9.022, 8.971, 21.674], [6.168, 10.388, 15.422], [8.984, 8.004, 15.402], [7.25, 3.807, 20.246], [7.395, 3.162, 16.872], [2.572, 0.114, 16.329], [9.121, 1.799, 13.567], [2.376, 3.422, 15.137], [8.891, 6.461, 21.386], [6.686, 10.304, 13.707], [6.902, 8.657, 12.351], [3.385, 7.416, 17.964], [0.404, 7.863, 14.931], [0.994, 2.443, 14.398], [8.337, 5.292, 13.782], [0.709, 5.853, 16.275], [7.086, 7.709, 17.92], [2.324, 5.25, 15.159], [5.124, 7.19, 17.444], [3.827, 6.093, 19.658], [0.295, 8.962, 19.723], [7.944, 1.262, 19.342], [2.06, 6.009, 17.906]]}, "run_times": ["melt and quench of 2 cells with the learned potential PET-MAD, 64 runs (180 atoms): 2,372 to 5,645 s each on 4 vCPUs (AMD EPYC, Intel Xeon).", "r²SCAN relaxation, 128 runs (180 atoms): 135 to 1,018 s each on 16 vCPUs (AMD EPYC, Intel Xeon).", "HSE06 single point, 4 runs (180 atoms): 771 to 895 s each on 16 vCPUs (AMD EPYC)."]}